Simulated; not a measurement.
{"formula": "KSb", "space_group": "P2_1/c", "property": "point defect", "of": {"defect": "K vacancy", "site": ["K", "4e", 0.2403, 0.6675, 0.5325]}, "method": {"name": "r²SCAN+rVV10 supercell at one k-point, searched from several starting structures in PBEsol, corrected for its size, and set against HSE06's band edges", "program": "VASP 6.6.1, with our DFT code for the band edges and the permittivity, and pydefect 0.10.1 for the correction"}, "notes": ["Charges from +3 to −1 were calculated, in a supercell of 48 atoms whose images lie 10.0 Å apart. There, at one mean-value k-point, away from Γ, VASP relaxed twelve defect structures with PBEsol, and then, with r²SCAN+rVV10, the best at each charge that the defect held. A relaxation stops, often at its first step in the second functional, once it is predicted to gain under 4 meV more in the first or 8 meV in the second, and that gain is counted. One that runs out of steps may have up to 50 meV left. The size correction (after Kumagai and Oba) uses a static permittivity of 8.4 to 12.5 by axis. Of two sites it is on the one that is lowest at a charge of +1, by 0.13 eV in PBEsol. Its other charges were started only there, and on another site its levels may differ.", "The remaining notes are on the crystal's structure and ground state.", "Without spin–orbit coupling, a narrow gap in r²SCAN+rVV10 of a compound of Sb, Te, Hg or Tl can be too wide as well as too narrow."], "caution": "Some of these results are doubtful; see the notes after them.", "values": {"host_band_gap_eV": 1.23, "stable_charges": [0, -1], "further_charges_may_be_stable": true, "transition_levels": [{"charges": "0/-1", "above_valence_band_eV": 0.09, "below_conduction_band_eV": 1.14, "kind": "probably a shallow acceptor"}], "formation_energy_with_fermi_level_at_valence_band_top_eV": {"0": 1.02, "-1": 1.11}, "formation_energy_with_fermi_level_in_mid_gap_eV": 0.5, "growth_for_these_energies": {"favours_the_defect": "most", "chemical_potentials_from_elements_at_0_K_eV": {"K": -1.1}, "in_equilibrium_with": ["solid KSb₂ from the Materials Project"]}, "opposite_growth": {"chemical_potentials_from_elements_at_0_K_eV": {"K": -0.6}, "in_equilibrium_with": ["solid K₅Sb₄ from the Materials Project"], "adds_to_formation_energy_eV": 0.5}, "unpaired_electrons": {"0": 1, "-1": 0}}, "structure": {"cell": {"a": 7.149, "b": 6.932, "c": 13.352, "beta": 115.02}, "sites": [["K", "4e", 0.2205, 0.0992, 0.3313], ["K", "4e", 0.2403, 0.6675, 0.5325], ["Sb", "4e", 0.3175, 0.1677, 0.6217], ["Sb", "4e", 0.3207, 0.5995, 0.2869]], "relaxed_in": "r²SCAN+rVV10", "starting_structure": "a measured one from the Crystallography Open Database"}, "ground_state": {"method": "r²SCAN+rVV10", "program": "our DFT code", "energy_above_hull_meV_per_atom": 0, "magnetic_order": "none"}, "notes_on_the_results": {"notes": ["Aligned by the mean electrostatic potential, HSE06's valence-band top lies 0.18 eV below r²SCAN+rVV10's, and its conduction-band bottom 0.12 eV above r²SCAN+rVV10's, whose gap is 0.93 eV with the supercell's settings. These values leave out spin–orbit coupling, which narrows the ground state's gap by 0.03 eV. Unless it is said below, a deep level stays put while those edges move, so its depth changes by that edge's shift.", "At a charge of 0 the hole has a wide orbital made of the band's own states, so that hole's energy is counted from the valence-band top, and moves with it from r²SCAN to HSE06.", "At a charge of 0, with one unpaired electron and 42% of the atoms' spin on four Sb, its 6 nearest Sb (at first 3.56 to 3.81 Å away) move by under 0.05 Å on average, and its 3 nearest K (at first 3.85 to 3.98 Å away) move by 0.2 to 0.5 Å inwards. At a charge of −1, its 6 nearest Sb (at first 3.56 to 3.81 Å away) move about 0.05 Å outwards, and its 3 nearest K (at first 3.85 to 3.98 Å away) move by 0.2 to 0.4 Å inwards.", "The charge +1 would be stable if its energy weren't taken to move with the valence-band top from r²SCAN to HSE06. In our runs HSE06 gave about two thirds of such defects a positive charge, so any level near that band may be wrong, and +1 may be stable.", "With the Fermi level at the valence-band top, the formation energy is 1.21 eV at a charge of +1. By these runs that charge is never stable, and in a larger cell the defect may not keep it.", "With the Fermi level less than 0.12 eV below the conduction-band bottom its energy is below zero, so it would form until it had pushed the Fermi level back.", "The level (0/−1) is probably shallow, since nearly all of its depth is the correction for the cell's size.", "The remaining notes are on the crystal's structure and ground state.", "Learned potentials relaxed some other structures of this formula and put them higher, and DFT didn't calculate them, so one may still be lower."], "on_the_method": {"known_error": "This sort of defect wasn't checked systematically, but donors' levels deeper than 0.1 eV were 0.4 eV from measured ones on average, and anion vacancies' 0.6 eV; formation energies were 0.5 eV off for Schottky and Frenkel pairs, nearly all in halides, and a like calculation of neutral oxygen vacancies was 0.8 eV off."}}, "run_times": {"this_property": ["Our DFT code, r²SCAN single point (16 atoms, 18 k-points): 23 s on 4 vCPUs (Intel Xeon).", "Our DFT code, r²SCAN single point (16 atoms, 72 k-points): 11 s on 16 vCPUs (AMD EPYC).", "Our DFT code, r²SCAN single point with band energies, 3 runs (16 atoms, 48 k-points): from 7 s (bands at 33 k-points) to 18 s (bands at 91 k-points) on 16 vCPUs (AMD EPYC), summing to 34 s.", "Our DFT code, HSE06 single point with band energies (16 atoms, 24 k-points, bands at 4 k-points): 3.6 min on 32 vCPUs (AMD EPYC).", "Our DFT code, r²SCAN single point with band energies (16 atoms, 36 k-points, bands at 4 k-points): 18 s on 4 vCPUs (AMD EPYC).", "Our DFT code, r²SCAN DFPT Γ-point phonons, permittivity and Born charges with their ground state (16 atoms, 48 k-points, further k-points of its own for the field's response): 3.0 min on 16 vCPUs (AMD EPYC).", "pydefect, finite-size charge corrections, 11 runs: 2 to 4 s each on 4 vCPUs, summing to 34 s.", "Its runs, timed or not, include those on the perfect crystal, and any on an element, but not those behind its hull of competing phases."]}}